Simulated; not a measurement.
{"formula": "Y2Mn2O7", "space_group": "Fd-3m", "property": "infrared spectrum", "method": {"name": "PBEsol+U (U = 3.9 eV on Mn), from the harmonic vibrations at Γ and the Born charges", "program": "dft", "known_error": "In our tests of r²SCAN on 200 measured infrared and Raman lines of 41 crystals, half of the frequencies were within 1.6% and nine in ten within 7%, soft ones worst, but no intensity was compared with a measurement; none of those tests was in PBEsol+U."}, "notes": ["By symmetry, the optical modes are A1g + Eg + 4T2g, seen in Raman spectra alone; 7T1u, seen in infrared spectra alone; and 3A2u + 3Eu + 2T1g + 4T2u, seen in neither.", "The lines are at their harmonic, transverse frequencies. Stability away from Γ wasn't calculated. Only some are described one by one, mostly the strongest. Intensities are areas, averaged over directions and for a mole of the formula as it's written. A relative one has the largest as 100, and is null where symmetry forbids the line. Only the main shares of the kinetic energy are given. A line with no motion named may still stretch bonds.", "The remaining notes are on the crystal's structure and ground state.", "In our tests on oxides, the gap in r²SCAN with a U missed measured ones by 0.5 eV on average, and was about as often too wide as too narrow.", "r²SCAN+U can choose the wrong magnetic order, or give one to a crystal that really has none."], "structure": {"origin_choice": 2, "cell": {"a": 9.914}, "sites": [["Y", "16c", 0, 0, 0], ["Mn", "16d", 0.5, 0.5, 0.5], ["O", "8a", 0.125, 0.125, 0.125], ["O", "48f", 0.4219, 0.125, 0.125]], "relaxed_in": "r²SCAN+U (U = 1.7 eV on Mn)", "starting_structure": "a measured one from the Crystallography Open Database"}, "values": {"infrared_active_lines": 7, "strongest_line_cm-1": 453, "its_intensity_km_per_mol": 6431, "total_intensity_km_per_mol": 11701, "highest_polar_longitudinal_frequency_cm-1": 665, "lines": [{"frequency_cm-1": 75, "symmetry": "T2u", "relative_intensity": null, "raman_active": false, "kinetic_energy": "Y 98%"}, {"frequency_cm-1": 150, "symmetry": "T1u", "relative_intensity": 11, "raman_active": false, "kinetic_energy": "Y 48%, Mn 36%, O 16%"}, {"frequency_cm-1": 191, "symmetry": "T1u", "relative_intensity": 2, "raman_active": false, "kinetic_energy": "Y 85%"}, {"frequency_cm-1": 289, "symmetry": "T1u", "relative_intensity": 8, "raman_active": false, "kinetic_energy": "O 61%, Mn 37%"}, {"frequency_cm-1": 352, "symmetry": "T1u", "relative_intensity": 3, "raman_active": false, "kinetic_energy": "O 60%, Mn 37%"}, {"frequency_cm-1": 453, "symmetry": "T1u", "relative_intensity": 100, "raman_active": false, "kinetic_energy": "O 59%, Mn 31%", "motion": "stretches Mn–O"}, {"frequency_cm-1": 493, "symmetry": "T1u", "relative_intensity": 11, "raman_active": false, "kinetic_energy": "O 81%", "motion": "stretches Mn–O"}, {"frequency_cm-1": 544, "symmetry": "T1u", "relative_intensity": 46, "raman_active": false, "kinetic_energy": "O 83%, Mn 15%", "motion": "stretches Mn–O"}, {"frequency_cm-1": 667, "symmetry": "T2g", "relative_intensity": null, "raman_active": true, "kinetic_energy": "O 100%", "motion": "stretches Mn–O"}], "all_absorbing_lines_cm-1": [150, 191, 289, 352, 453, 493, 544], "their_relative_intensities": [11, 2, 8, 3, 100, 11, 46]}, "measured": ["The measured highest Raman-active phonon that isn't an LO mode is 591 cm⁻¹, by Raman scattering, on a powder (Karoblis et al., Inorganic Chemistry, 2023).", "A measured frequency includes anharmonicity, which a harmonic one leaves out, and a mode that the measurement doesn't see can lie higher."], "ground_state": {"method": "r²SCAN+U", "program": "dft", "energy_above_hull_meV_per_atom": 0, "magnetic_order": "ferromagnetic"}, "notes_on_the_results": {"notes": ["Perturbation theory here doesn't take r²SCAN+U with spin, so the crystal was relaxed again in PBEsol+U, with a U of 3.9 eV on Mn. These results are for that crystal, and the structure that is given is the one from which it began. The new cell is 0.7% smaller, and its gap on the k-mesh is 1.13 eV.", "The Born charges, as means over directions and each element's atoms, are 3.86 for Y, 4.42 for Mn and −2.37 for O. A flat surface's strongest phonon polariton, at which the permittivity is −1, lies at 648 cm⁻¹."]}, "run_times": {"this_property": ["PBEsol+U single point, 2 runs (22 atoms, spin-polarised): 14 s (6×6×6 k-mesh) and 32 s (4×4×4 k-mesh) on 4 vCPUs.", "PBEsol+U relaxation (22 atoms, 4×4×4 k-mesh, spin-polarised, 5 steps): 95 s on 4 vCPUs (Intel Xeon).", "PBEsol+U single point with band energies (22 atoms, 6×6×6 k-mesh, bands at 20 k-points, spin-polarised): 13 s on 16 vCPUs (Intel Xeon).", "PBEsol+U single point with band energies (22 atoms, 6×6×6 k-mesh, bands at 5 k-points, spin-polarised): 16 s on 4 vCPUs (AMD EPYC).", "PBEsol+U DFPT Γ-point phonons, permittivity and Born charges with their ground state (22 atoms, 5×5×5 k-mesh, 6×6×6 k-mesh for the field's response in a reduced basis, spin-polarised): 12 min on 16 vCPUs (Intel Xeon).", "Together these used 3.5 vCPU-hours."]}}